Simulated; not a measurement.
{"formula": "CaPd4AuSn2", "space_group": "R-3m", "property": "Mössbauer parameters", "of": {"nucleus": "119Sn"}, "method": {"name": "r²SCAN", "program": "dft", "known_error": "In our tests its isomer shifts missed 27 measured ones by 0.12 mm/s on average, and its splittings were typically a quarter off, and too large for tin(II)."}, "notes": ["The parameters are for atoms at rest. Velocities are for the γ ray of 23.87 keV. The splitting has the sign of eQVzz, for the excited level's tabulated quadrupole moment Q of −132 mb (Stone, IAEA, INDC(NDS)-0833, 2021).", "The isomer shift is against CaSnO₃ or SnO₂, from the density at the nucleus by a straight line that is fitted to the measured shifts of 27 sites. How well it ranks similar crystals hasn't been tested.", "Spin–orbit coupling is left out, which can move the gradients at and beside Au and Sn. In our tests it moved some heavy elements' by next to nothing, and Bi's in Bi₂Se₃ by over half."], "values": {"sites": {"Sn": {"isomer_shift_mm_per_s": 1.66, "quadrupole_splitting_mm_per_s": -0.5, "Vzz_1e21_V_per_m2": 6.03, "asymmetry": 0, "Vzz_axis": "along c (towards a neighbouring Pd)"}}}, "structure": {"cell": {"a": 4.627, "c": 23.272}, "sites": [["Ca", "3a", 0, 0, 0], ["Pd", "6c", 0, 0, 0.1261], ["Pd", "6c", 0, 0, 0.3841], ["Au", "3b", 0, 0, 0.5], ["Sn", "6c", 0, 0, 0.248]], "relaxed_in": "r²SCAN", "starting_structure": "a calculated one from the Alexandria database"}, "ground_state": {"method": "r²SCAN", "program": "dft", "energy_above_hull_meV_per_atom": 107, "magnetic_order": "none"}, "notes_on_the_results": {"notes": ["By Löwdin's projections, Sn's valence shell holds 1.39 s and 2.87 p electrons, of which the p orbital along the axis of Vzz holds 0.93 electrons, and the two across it 0.97 each on average. These counts move charge from anions to cations, so they compare only between sites with like neighbours, and to about 0.03 electron. In our tests an imbalance of under 0.2 electron followed the gradient poorly. In a few test crystals an s electron was worth about +3.6 mm/s of shift, and a p electron −0.4."]}, "run_times": {"this_property": ["r²SCAN single point with electric field gradients (8 atoms, 2,916 k-points): 9 s on 16 vCPUs (AMD EPYC).", "r²SCAN single point with electric field gradients (8 atoms, 1,372 k-points): 45 s on 4 vCPUs (Intel Xeon).", "r²SCAN single point (8 atoms, 784 k-points): 55 s on 4 vCPUs (Intel Xeon).", "Together these used 9.1 vCPU-minutes."]}}